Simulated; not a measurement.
{"formula": "Cu2ZnGeS4", "space_group": "I-4", "property": "core-level shift in X-ray photoemission", "of": {"line": "Ge 3d", "reference": "germanium, in space group 227"}, "method": {"name": "r²SCAN without spin–orbit coupling, with a core electron taken out of one atom in a supercell of 64 atoms, and the valence electrons relaxed (ΔSCF). Our own script subtracts the reference crystal's result", "program": "VASP 6.6.1, with our DFT code and pydefect 0.10.1 for a charged supercell's images", "known_error": "In our tests on 31 lines of mostly covalent crystals with a gap and no oxygen or halogen, it missed the measured shifts by 0.3 eV on average, usually too high, and by about 0.9 in diamond, AlN and ZnS, while in ionic oxides most shifts were about 1 eV too high."}, "notes": ["The hole leaves the supercell charged. The screening part includes a correction of +0.24 eV for its periodic images, with the electrons' permittivity of 8.2 that our DFT code gives in r²SCAN.", "Counted from the valence band's top, as the known error's measurements of such crystals are too, a shift tells as much of that top as of the atom's charge. Counted from the Fermi level, as most spectra are, the line would lie higher by up to that top's real distance from the conduction band. The top is r²SCAN's, whose error differs between kinds of state, so a small shift between two crystals with unlike tops may be the functional's.", "The reference is counted from its valence band's top, so the shift is higher than it would be from its Fermi level, by up to its gap. The reference's hole is corrected for its periodic images, and that is subtracted with it.", "A positive shift is a higher binding energy than the reference's. The initial-state part is from the level's depth in the ground state, and the screening part is positive where the hole is screened less well than in the reference. Satellites, vibrations and surfaces are left out.", "The level's depth is from the crystal's own cell, and the screening part from two runs of the supercell with the same settings, with the hole and without. There the hole's atom is a species of its own, and the others may have softer PAW files.", "The reference was calculated at its measured structure.", "The remaining notes are on the crystal's structure and ground state.", "r²SCAN puts Cu's and Ag's filled d levels too high, so such a compound's gap is typically 0.6 to 1.1 eV too narrow, and can close."], "values": {"binding_energy_from_the_valence_band_top_eV": 30.58, "binding_energy_shift_eV": 1.22, "initial_state_part_eV": 1.1, "screening_part_eV": 0.13, "counted_from": "the valence band's top", "reference_counted_from": "the valence band's top"}, "structure": {"cell": {"a": 5.308, "c": 10.526}, "sites": [["Cu", "2a", 0, 0, 0], ["Cu", "2c", 0, 0.5, 0.25], ["Zn", "2b", 0, 0, 0.5], ["Ge", "2d", 0, 0.5, 0.75], ["S", "8g", 0.2423, 0.2501, 0.8729]], "relaxed_in": "r²SCAN", "starting_structure": "a calculated one from the Materials Cloud three-dimensional crystals database, as copied in the data set Massive Atomic Diversity"}, "ground_state": {"method": "r²SCAN", "program": "our DFT code", "energy_above_hull_meV_per_atom": 0, "magnetic_order": "none"}, "run_times": {"this_property": ["Our DFT code, r²SCAN DFPT permittivity and Born charges with their ground state (8 atoms, 245 k-points, 245-point k-mesh for the density and further k-points of its own for the field's response): 25 s on 16 vCPUs (AMD EPYC).", "Our DFT code, r²SCAN DFPT permittivity and Born charges with their ground state (2 atoms, 9×9×9 k-mesh, 9×9×9 k-mesh for the density and further k-points of its own for the field's response): 6 s on 4 vCPUs (AMD EPYC).", "pydefect, image-charge correction, 2 runs: 1 to 3 s each on 4 vCPUs.", "Its runs, timed or not, include those on its reference."]}}